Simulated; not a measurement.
{"material": "amorphous Si₈₄B₁₆ oxynitride with 74% N", "family": "silicate glasses and oxynitrides", "design": {"base": "Si", "second": "B", "second_percent": 16, "third": null, "third_percent": 0, "fourth": null, "fourth_percent": 0, "nitrogen": 74}, "nominal_atomic_percent": {"B": 6.66, "N": 43.19, "O": 15.17, "Si": 34.98}, "method": "One cell of this glass, which learned potentials quenched from the melt and DFT then relaxed. One cell's values scatter about the glass's. Springs kept the hot anions from pairing. So fast a quench leaves more disorder than a real glass has, and the composition may really crystallise or unmix. VASP then calculated the cells in r²SCAN+rVV10 at one k-point, without spin. A learned potential proposes how the ions follow a strain or a field, and directions in which it slides are pinned. That can leave one cell's modulus a fifth too high. The moduli are Voigt's averages, an upper bound. Neighbours are counted within 1.32 times the cation's usual distance to its three nearest anions, and their means are over the cations. The mean bond length averages each kind of bond's median. The formation energy is from the elements' crystals and molecules, with no correction. The electrons' responses are plain r²SCAN's. The spectrum is of independent electrons on a finer mesh, with the empty bands raised by HSE06's shift. Tauc's line is fitted where α is 30,000 to 200,000 per cm, and no gap is given where it ends well below the cells' lowest transitions. The index is at 633 nm, from ε∞ in a finite field, with that spectrum's dispersion.", "check_against_measurements": {"summary": "Against measurements on dense films and bulk glasses of oxides and oxynitrides, this method's mean error, and its root-mean-square error in a change, were: density 1% low and 5% (45 cases); Young's modulus 18% low and 21% (29 cases); index 1% high and 3% (34 cases); dielectric constant κ 3% low and 37% (76 cases); Tauc gap 13% low and 23% (31 cases, and 1 with no value). Over amorphous materials of all sorts, they were 1% high and 2% for 50 bond lengths, and 1% high and 13% for 53 coordination numbers. No formation energy or thermal conductivity was compared.", "properties": {"density": {"bar": "met", "least_change_taken_as_resolved": "12%"}, "Young's modulus": {"bar": "missed, with an error in a change of 21% (23% among films), against a bar of 11% and 64% for predicting no change", "least_change_taken_as_resolved": "26%"}, "refractive index": {"bar": "missed, with an error in a change of 4.1% among films, against a bar of 3.5% and 19% for predicting no change", "least_change_taken_as_resolved": "7%"}, "dielectric constant κ": {"bar": "missed, with an error in a change of 37% (45% among films), against a bar of 15% and 90% for predicting no change", "least_change_taken_as_resolved": "57%"}, "Tauc gap": {"bar": "missed, with an error in a change of 23%, against a bar of 9% and 39% for predicting no change", "least_change_taken_as_resolved": "26%"}, "mean bond length": {"bar": "missed, with an error in a change of 2.7% among films, against a bar of 2% and 22% for predicting no change", "least_change_taken_as_resolved": "4%"}, "mean coordination number": {"bar": "missed, with an error in a change of 13% (15% among films), against a bar of 10% and 69% for predicting no change", "least_change_taken_as_resolved": "17%"}}}, "atoms_in_the_cell": {"B": 7, "N": 43, "O": 16, "Si": 35}, "density_g_per_cm3": 2.756, "youngs_modulus_gpa": 174.479, "mean_coordination": 3.81, "mean_bond_length_angstrom": 1.681, "formation_energy_ev_per_atom": -1.411, "static_dielectric_constant": 6.941, "refractive_index": 1.901, "tauc_gap_ev": 3.331, "bulk_modulus_gpa": 114.394, "shear_modulus_gpa": 70.028, "electronic_dielectric_constant": 3.509, "hse06_gap_between_levels_at_gamma_ev": 3.32, "failures": [], "structure_from_the_learned_potential": {"cubic_cell_side_angstrom": 10.499, "positions_angstrom": {"B": [[3.763, 4.597, 1.617], [10.372, 1.027, 8.517], [1.747, 6.047, 1.061], [3.73, 8.538, 3.565], [0.407, 4.574, 4.886], [5.886, 3.234, 1.801], [3.957, 6.949, 1.903]], "N": [[10.331, 0.229, 7.295], [4.847, 6.239, 9.349], [3.864, 3.211, 4.988], [3.197, 5.846, 1.344], [5.337, 2.623, 3.04], [5.1, 1.885, 9.943], [2.896, 0.373, 9.004], [1.883, 2.364, 0.11], [10.133, 2.323, 1.236], [9.629, 4.319, 10.096], [7.588, 2.563, 8.183], [9.729, 7.686, 6.481], [3.323, 4.45, 7.419], [1.203, 6.193, 8.16], [8.438, 9.185, 8.604], [5.357, 9.134, 9.017], [0.668, 0.654, 4.489], [4.889, 9.306, 3.485], [7.088, 2.587, 1.231], [1.741, 9.284, 6.439], [4.606, 7.941, 1.055], [0.84, 4.926, 1.51], [5.302, 6.15, 6.387], [10.366, 5.77, 4.281], [2.357, 8.959, 3.804], [1.32, 7.122, 0.333], [3.962, 7.113, 3.377], [10.306, 0.405, 9.828], [5.711, 0.202, 1.762], [4.848, 2.081, 7.187], [2.688, 6.601, 5.647], [3.273, 1.007, 3.29], [10.437, 2.489, 8.396], [0.417, 3.482, 3.898], [7.365, 0.285, 10.056], [0.899, 4.42, 6.222], [5.119, 4.259, 1.115], [9.283, 8.22, 3.615], [5.461, 5.18, 4.108], [3.102, 8.185, 8.882], [1.914, 1.918, 6.586], [6.88, 3.754, 5.575], [9.517, 2.433, 5.873]], "O": [[0.253, 8.322, 8.658], [4.219, 9.965, 6.719], [5.643, 4.196, 8.7], [1.224, 0.11, 1.796], [9.075, 6.704, 1.24], [3.022, 3.696, 2.342], [8.788, 4.263, 2.424], [8.961, 6.539, 8.981], [7.25, 5.406, 10.481], [7.872, 6.378, 5.174], [9.196, 9.279, 1.026], [6.671, 0.141, 7.225], [8.872, 4.442, 7.407], [5.64, 0.877, 4.855], [7.078, 8.199, 1.958], [8.758, 1.763, 3.356]], "Si": [[8.896, 9.972, 10.112], [8.823, 5.819, 10.433], [0.501, 3.616, 0.48], [10.078, 2.012, 4.306], [9.046, 3.454, 8.759], [3.554, 2.647, 3.408], [1.175, 0.335, 6.168], [4.523, 7.85, 9.816], [2.075, 8.2, 5.308], [3.772, 9.643, 8.291], [6.593, 5.504, 5.394], [5.735, 5.082, 10.224], [2.031, 5.484, 6.886], [5.341, 0.586, 6.415], [4.232, 6.205, 4.794], [1.805, 0.059, 3.329], [4.721, 5.41, 7.826], [5.529, 3.515, 4.528], [8.635, 2.682, 2.0], [9.783, 9.135, 7.527], [10.127, 6.793, 7.913], [10.311, 4.763, 2.857], [3.391, 2.857, 6.59], [8.726, 8.106, 2.082], [6.864, 9.855, 8.662], [5.689, 8.973, 1.981], [6.332, 1.173, 0.529], [9.32, 7.116, 4.814], [3.301, 1.641, 9.878], [0.467, 2.868, 6.807], [1.614, 7.512, 9.295], [0.678, 1.11, 0.639], [8.136, 3.175, 6.562], [4.981, 0.528, 3.327], [5.878, 2.531, 8.491]]}}, "structure_relaxed_by_dft": {"cubic_cell_side_angstrom": 10.492, "positions_angstrom": {"B": [[3.75, 4.584, 1.613], [10.377, 1.019, 8.504], [1.734, 6.034, 1.072], [3.714, 8.525, 3.551], [0.416, 4.568, 4.882], [5.878, 3.229, 1.803], [3.947, 6.953, 1.883]], "N": [[10.333, 0.219, 7.281], [4.887, 6.262, 9.348], [3.859, 3.236, 4.986], [3.19, 5.84, 1.342], [5.317, 2.608, 3.034], [5.079, 1.876, 9.938], [2.885, 0.397, 8.944], [1.858, 2.358, 0.1], [10.104, 2.314, 1.226], [9.633, 4.326, 10.088], [7.581, 2.587, 8.19], [9.757, 7.68, 6.473], [3.328, 4.457, 7.441], [1.201, 6.178, 8.176], [8.43, 9.18, 8.594], [5.341, 9.142, 8.972], [0.673, 0.638, 4.486], [4.868, 9.301, 3.478], [7.079, 2.585, 1.229], [1.826, 9.309, 6.461], [4.569, 7.967, 1.043], [0.836, 4.908, 1.516], [5.307, 6.127, 6.391], [10.37, 5.773, 4.272], [2.342, 8.936, 3.8], [1.286, 7.099, 0.34], [3.947, 7.095, 3.359], [10.296, 0.393, 9.814], [5.706, 0.208, 1.759], [4.87, 2.098, 7.167], [2.702, 6.608, 5.668], [3.262, 1.003, 3.306], [10.435, 2.482, 8.394], [0.409, 3.474, 3.895], [7.352, 0.284, 10.042], [0.907, 4.43, 6.215], [5.112, 4.262, 1.128], [9.216, 8.218, 3.629], [5.493, 5.19, 4.103], [3.091, 8.179, 8.874], [1.92, 1.93, 6.572], [6.887, 3.732, 5.561], [9.521, 2.427, 5.871]], "O": [[0.258, 8.316, 8.654], [4.242, 9.98, 6.683], [5.625, 4.187, 8.723], [1.233, 0.102, 1.786], [9.072, 6.709, 1.246], [3.013, 3.672, 2.324], [8.771, 4.257, 2.431], [8.946, 6.535, 8.972], [7.255, 5.393, 10.492], [7.899, 6.347, 5.235], [9.17, 9.291, 1.041], [6.694, 0.164, 7.214], [8.891, 4.435, 7.395], [5.672, 0.869, 4.84], [7.049, 8.184, 1.909], [8.755, 1.748, 3.362]], "Si": [[8.885, 9.965, 10.106], [8.825, 5.818, 10.432], [0.497, 3.601, 0.481], [10.076, 1.997, 4.308], [9.051, 3.451, 8.762], [3.521, 2.648, 3.419], [1.192, 0.342, 6.169], [4.521, 7.871, 9.796], [2.072, 8.199, 5.322], [3.731, 9.634, 8.23], [6.604, 5.484, 5.407], [5.735, 5.088, 10.241], [2.035, 5.489, 6.89], [5.365, 0.608, 6.401], [4.244, 6.204, 4.794], [1.808, 0.044, 3.327], [4.726, 5.417, 7.84], [5.527, 3.522, 4.505], [8.617, 2.671, 2.009], [9.778, 9.125, 7.526], [10.125, 6.775, 7.91], [10.296, 4.757, 2.86], [3.399, 2.873, 6.591], [8.694, 8.104, 2.082], [6.858, 9.85, 8.645], [5.666, 8.975, 1.975], [6.321, 1.174, 0.522], [9.32, 7.104, 4.816], [3.286, 1.631, 9.876], [0.473, 2.879, 6.808], [1.608, 7.504, 9.308], [0.663, 1.101, 0.636], [8.137, 3.163, 6.557], [4.981, 0.542, 3.324], [5.875, 2.524, 8.493]]}}, "run_times": ["melt and quench on the learned potential PET-MAD-S 1.6, 6 runs (101 to 103 atoms): 6,963 to 10,340 s each on 4 vCPUs (AMD EPYC).", "r²SCAN+rVV10 relaxation in VASP, 6 runs (101 to 103 atoms): 222 to 367 s each on 16 vCPUs (AMD EPYC, Intel Xeon).", "r²SCAN response to a field in VASP, 4 runs (101 to 103 atoms): 646 to 975 s each on 16 vCPUs (AMD EPYC).", "r²SCAN+rVV10 force constants in VASP, 4 runs (101 to 103 atoms): 322 to 712 s each on 16 vCPUs (AMD EPYC, Intel Xeon).", "r²SCAN+rVV10 elastic constants in VASP, 6 runs (101 to 103 atoms): 466 to 764 s each on 16 vCPUs (AMD EPYC, Intel Xeon).", "HSE06 levels in VASP, 4 runs (101 to 103 atoms): 82 to 174 s each on 16 vCPUs (AMD EPYC).", "r²SCAN optical spectrum in VASP, 4 runs (101 to 103 atoms): 489 to 578 s each on 16 vCPUs (AMD EPYC)."]}